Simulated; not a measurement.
{"formula": "In", "space_group": "I4/mmm", "property": "the elastic constants, and the bulk, shear and Young's moduli", "method": {"name": "small strains, starting from the crystal as relaxed in AM05", "program": "VASP 6.6.1", "run_in": "AM05", "as_run": ["VASP strained the relaxed crystal, in AM05."], "in_general": "The cell is strained slightly along each independent direction, its atoms are relaxed, and the elastic constants are read from the stresses, in the ground state's own method and magnetic order. The moduli are Hill's means for a dense polycrystal at 0 K. They say how a perfect crystal gives at first, and nothing of when it yields or breaks. Our DFT code, VASP or ABINIT gives the forces and stresses, and our own scripts fit the constants to them. Outside our DFT code they also relax the atoms, and they correct VASP's stress for its cutoff."}, "notes": ["VASP strained the relaxed crystal, in AM05."], "structure": {"cell": {"a": 3.191, "c": 5.025}, "sites": [["In", "2a", 0, 0, 0]], "relaxed_in": "AM05", "starting_structure": "a measured one from the Crystallography Open Database"}, "values": {"bulk_modulus_in_GPa": 44, "shear_modulus_in_GPa": 9, "Young's_modulus_in_GPa": 25}, "notes_on_the_results": {"notes": ["Elastic constants in GPa (atoms relaxed under strains of about 2%, x along a and y in the plane of a and b): C₁₁ = 66.5, C₁₂ = 27.1, C₁₃ = 38.6, C₃₃ = 51.3, C₄₄ = 7.3, C₆₆ = 6.6.", "A polycrystal, by Hill's mean: bulk modulus 43.6 GPa, shear modulus 8.8 GPa, Young's modulus 24.8 GPa, Poisson's ratio 0.41."]}, "run_times": {"this_calculation": ["The learned potential PET-OMat, finite-difference Hessian to precondition DFT's relaxation, 4 runs (1 atom): 1 s each on 4 vCPUs (AMD EPYC), summing to 4 s.", "VASP, AM05 relaxation in a fixed cell for the elastic constants, 4 runs (1 atom, 26×26×26 k-mesh, 1 step): 60 s to 2.9 min each on 16 vCPUs, summing to 7.3 min.", "Together these used 2.0 vCPU-hours."]}}